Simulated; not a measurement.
{"formula": "Ba3Al", "space_group": "Cmcm", "property": "orbital make-up of the electronic states", "method": {"name": "r²SCAN, with Löwdin's projections of the states", "program": "our DFT code", "known_error": "In our tests on 61 crystals, our DFT code and VASP agreed within 0.05 eV on a centre and 1 point on a share nine times in ten, but another choice of orbitals often changes a share by 10 to 60% of itself, and typically moves a centre by 0.1 eV, or by 0.3 for an early metal's d and 0.7 for a metal's p."}, "notes": ["Our DFT code projects the states on free atoms' orbitals, made orthogonal by Löwdin's method, and our own script averages over energy, so counts and shares are approximate.", "A shell's centre is the mean energy of the middle 80% of its filled states, over all its element's atoms, and its marks are the means around their 10% and 90% points. Its count includes its share of the bonds, so a formally empty shell has one too.", "Energies are from the Fermi level, and states are counted down to −17 eV. A shell may have gaps between its marks, so its centre is a mean and needn't be a level. Weight in a distant band can pull a mark far out, and the centre too.", "Densities of states are of both spins, and are converged to about 5%, except beside narrow peaks and in dips. Those at the Fermi level are averaged over about 0.1 eV, so beside a steep edge they take in its tail.", "The rest of the states lies in shells that aren't named, such as most elements' outer s, or in no orbital, as between the atoms. Most metals' empty p shells aren't projected on, so their neighbours' counts and shares take in part of that weight.", "The empty d shell of Ba is projected on for the shares, and not for the counts.", "The d shell of Ba is wide enough to take in part of the neighbours' states, so its weight at the Fermi level can be too high.", "These states are calculated without spin–orbit coupling, which would split Ba 5p."], "caution": "The crystal's structure or ground state is in some doubt; see the notes after the results.", "values": {"filled_shells": {"Ba 5p": {"electrons_per_atom": 6.0, "centre_eV": -14.49, "lower_mark_eV": -14.7, "upper_mark_eV": -14.3}, "Al 3p": {"electrons_per_atom": 3.3, "centre_eV": -0.78, "lower_mark_eV": -2.8, "upper_mark_eV": -0.2}}, "states_at_the_fermi_level_per_eV_per_atom": 0.7, "mean_states_per_eV_per_atom_in_ranges_from_the_fermi_level": {"−1.5 to 0 eV": 0.99, "−0.3 to 0 eV": 0.93, "0 to 0.3 eV": 0.82, "0 to 1.5 eV": 1.46}, "shares_at_the_fermi_level_percent": {"Ba 5d": 61, "Al 3p": 25, "the rest": 14}, "states_at_the_fermi_level_per_eV_per_atom_of_its_element": {"Ba 5d": 0.56, "Al 3p": 0.69}}, "structure": {"cell": {"a": 4.601, "b": 15.868, "c": 11.216}, "sites": [["Ba", "4c", 0, 0.0704, 0.25], ["Ba", "8f", 0, 0.3535, 0.0686], ["Al", "4c", 0, 0.741, 0.25]], "relaxed_in": "r²SCAN", "starting_structure": "a calculated one from the Alexandria database"}, "ground_state": {"method": "r²SCAN", "program": "our DFT code", "energy_above_hull_meV_per_atom": 61, "magnetic_order": "antiferromagnetic"}, "notes_on_the_results": {"notes": ["Within 1.5 eV of the Fermi level the density of states, per eV and atom and averaged over about 0.1 eV, is highest (2.12) at +0.90 eV. Within 1.5 eV of the Fermi level it is lowest (0.62) at the lower end of that range.", "The remaining notes are on the crystal's structure and ground state.", "DFT often gives a metal weak moments that the real one lacks, so this one's may not be real.", "In its magnetic order, a distortion shifts atoms by up to 0.03 Å, which is averaged out in the structure that is given."]}, "run_times": {"this_property": ["Our DFT code, r²SCAN single point with density of states, 2 runs (16 atoms, 80 k-points, 432-point k-mesh for the density of states, spin-polarised): 9.6 to 11 min each on 16 vCPUs (AMD EPYC).", "Our DFT code, r²SCAN single point with density of states, 2 runs (16 atoms, 210 k-points, 432-point k-mesh for the density of states, spin-polarised): 6.2 to 6.7 min each on 32 vCPUs (AMD EPYC).", "Our DFT code, r²SCAN single point with density of states, with its SCF unconverged, 2 runs (16 atoms, 210 k-points, 432-point k-mesh for the density of states, spin-polarised): 5.6 to 6.1 min each on 16 vCPUs (AMD EPYC).", "Together these used 16 vCPU-hours.", "Of these, the runs added for the analysis of the shells (methods run: r²SCAN) used 8.1 vCPU-hours.", "Of these, the runs added for the analysis of the Fermi level (methods run: r²SCAN) used 7.5 vCPU-hours.", "A calculation may also rest on runs that weren't added for it."]}}